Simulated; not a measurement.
{"formula": "Sn2TeSe3", "space_group": "Pm", "property": "orbital make-up of the electronic states", "method": {"name": "r²SCAN+rVV10, with Löwdin's projections of the states", "program": "our DFT code", "known_error": "In our tests on 61 crystals, our DFT code and VASP agreed within 0.05 eV on a centre and 1 point on a share nine times in ten, but another choice of orbitals often changes a share by 10 to 60% of itself, and typically moves a centre by 0.1 eV, or by 0.3 for an early metal's d and 0.7 for a metal's p."}, "notes": ["Our DFT code projects the states on free atoms' orbitals, made orthogonal by Löwdin's method, and our own script averages over energy, so counts and shares are approximate.", "A shell's centre is the mean energy of the middle 80% of its filled states, over all its element's atoms, and its marks are the means around their 10% and 90% points. Its count includes its share of the bonds, so a formally empty shell has one too.", "Energies are from the valence-band top, and states are counted down to −17 eV. A shell may have gaps between its marks, so its centre is a mean and needn't be a level. Weight in a distant band can pull a mark far out, and the centre too.", "The shares of the highest filled and the lowest empty state are means over any states that are degenerate with them. Those within 0.3 eV can differ, since a flatter band nearby can outweigh that state.", "The rest of the states lies in shells that aren't named, such as most elements' outer s, or in no orbital, as between the atoms.", "These states are calculated without spin–orbit coupling, which would split Se 4p, Sn 5p and Te 5p."], "caution": "The crystal's structure or ground state is in some doubt; see the notes after the results.", "values": {"filled_shells": {"Sn 5s": {"electrons_per_atom": 1.3, "centre_eV": -7.78, "lower_mark_eV": -13.2, "upper_mark_eV": -5.6}, "Sn 5p": {"electrons_per_atom": 2.1, "centre_eV": null, "lower_mark_eV": null, "upper_mark_eV": -1.9}, "Te 5s": {"electrons_per_atom": 1.8, "centre_eV": -10.62, "lower_mark_eV": -11.6, "upper_mark_eV": -5.6}, "Te 5p": {"electrons_per_atom": 4.2, "centre_eV": -2.11, "lower_mark_eV": -5.5, "upper_mark_eV": -0.5}, "Se 4p": {"electrons_per_atom": 4.4, "centre_eV": -2.5, "lower_mark_eV": -5.7, "upper_mark_eV": -0.8}}, "shares_within_0.3_eV_of_the_valence_band_top_percent": {"Te 5p": 64, "Se 4p": 28, "Sn 5p": 5, "the rest": 2}, "shares_within_0.3_eV_of_the_conduction_band_bottom_percent": {"Se 4p": 39, "Sn 5s": 33, "Te 5p": 20, "Sn 5p": 2, "the rest": 6}, "shares_of_the_highest_filled_state_percent": {"Te 5p": 66, "Se 4p": 29, "Sn 5p": 3, "the rest": 2}, "shares_of_the_lowest_empty_state_percent": {"Se 4p": 35, "Sn 5s": 34, "Te 5p": 22, "Sn 5p": 2, "the rest": 6}}, "structure": {"cell": {"a": 6.366, "b": 3.909, "c": 6.744, "beta": 90.17}, "sites": [["Sn", "1a", 0, 0, 0], ["Sn", "1b", 0.0086, 0.5, 0.5063], ["Te", "1a", 0.7233, 0, 0.3393], ["Se", "1a", 0.2522, 0, 0.6741], ["Se", "1b", 0.2475, 0.5, 0.1677], ["Se", "1b", 0.7596, 0.5, 0.832]], "relaxed_in": "r²SCAN+rVV10", "starting_structure": "a calculated one from the Open Quantum Materials Database"}, "ground_state": {"method": "r²SCAN+rVV10", "program": "our DFT code", "energy_above_hull_meV_per_atom": 31, "magnetic_order": "none"}, "notes_on_the_results": {"notes": ["Part of Sn 5p lies far down, among the s bands, which pull its lower mark down to −13.1 eV, and can pull its centre too, which comes out at −5.16 eV, so neither is given as a value.", "The remaining notes are on the crystal's structure and ground state.", "In r²SCAN+rVV10, a gap as narrow as this crystal's is often half the real one, or less."]}, "run_times": {"this_property": ["Our DFT code, r²SCAN+rVV10 single point with density of states (6 atoms, 200 k-points, 1,134-point k-mesh for the density of states): 35 s on 16 vCPUs (AMD EPYC)."]}}